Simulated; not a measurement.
{"material": "amorphous B₀.₇Si₀.₃O₁.₆₅ on 4H-SiC", "family": "amorphous insulators on GaN and silicon carbide", "design": {"channel": "4H-SiC", "host": "B", "guest": "Si", "share": 0.3, "nitrogen": 0}, "what": "one periodic stack of amorphous B₀.₇Si₀.₃O₁.₆₅ and 4H-SiC(0001), with two interfaces", "formula": "B30C120H24O83Si133", "method": "Quenched from the melt with the learned potential PET-MAD, and partly relaxed in r²SCAN with the channel's inner planes held. The barriers use this stack's line-up, HSE06 edges for the channel, and dielectric-dependent PBE0 edges for the vibrating glass. The channel is two mirrored halves, whose backs are capped with hydrogen and face each other across a gap.", "check_against_measurements": {"summary": "Barriers for holes were compared with 18 photoemission values from three groups, mostly of simple oxides on GaN. A change of insulator within one group's values was 0.63 eV off, against 1.03 eV for predicting no change, but among the metal oxides alone it was hardly better than predicting no change. Barriers for electrons failed the same check (1.6 eV off, no better than no change), and oxynitrides, the interface's own dipole and the other properties are unchecked.", "properties": {"barrier for holes": {"bar": "missed, with an error in a change of 0.63 eV, where 0.5 was allowed and predicting no change gives 1.03", "least_change_taken_as_resolved": "0.65 eV"}}, "failed": {"barrier for electrons": "an error in a change of 1.63 eV, against a bar of 0.50 and 1.60 for predicting no change"}}, "known_limit": "Against 12 measured cases on GaN and SiC, ten of this method's conduction edges were within about 0.8 eV, as often high as low. MgO's was about 3 eV too low, and that of an oxide of Al and Ti 1.5 eV too high. So a change in the barrier for electrons between insulators was no better than predicting none.", "caveats": ["By our own rule, a cell is partly crystallised if its cations' strongest Bragg peak is over half a perfect crystal's. Glassy ones have 0.15 to 0.4 of it, and some lie between.", "The hybrid's gaps of these glasses can miss those of real films by about 2 eV either way. Silica's is 9.9 eV against a measured 8.9 (Afanas'ev and Stesmans, 2000), and MgO's barriers on GaN are 2.3 eV for holes and 0.1 for electrons, against a measured 1.2 and 2.8 (Supardan and colleagues, 2019)."], "quench_ps": 13.8, "partly_crystallised": false, "strongest_bragg_peak_of_the_cations": 0.167, "barriers_ev": {"electrons": 3.663, "holes": 3.408}, "r2scan_gap_at_one_k_point_ev": 3.138, "largest_force_left_ev_angstrom": 0.057, "structure_from_learned_potential": {"lattice_angstrom": [[9.228, 5.328, 0.0], [-9.228, 5.328, 0.0], [0.0, 0.0, 47.145]], "sites_fractional": [["Si", 0.9951, 0.4999, 0.5804], ["Si", 0.1693, 0.8302, 0.5828], ["Si", 0.996, 0.0031, 0.5826], ["Si", 0.1714, 0.3336, 0.5801], ["Si", 0.328, 0.6682, 0.5812], ["Si", 0.3298, 0.1691, 0.5812], ["Si", 0.5029, 0.5068, 0.5806], ["Si", 0.6613, 0.8282, 0.58], ["Si", 0.501, 0.0083, 0.5821], ["Si", 0.6683, 0.3386, 0.5805], ["Si", 0.8335, 0.6676, 0.5796], ["Si", 0.8315, 0.1645, 0.582], ["C", 0.1629, 0.6652, 0.5672], ["C", 0.3316, 0.0015, 0.5691], ["C", 0.1631, 0.1644, 0.5671], ["C", 0.3348, 0.5045, 0.5679], ["C", 0.4969, 0.8366, 0.5688], ["C", 0.4986, 0.3356, 0.5685], ["C", 0.668, 0.6677, 0.5663], ["C", 0.8292, 0.9978, 0.5681], ["C", 0.6687, 0.1705, 0.5683], ["C", 0.8327, 0.5017, 0.5659], ["C", 0.0032, 0.8376, 0.57], ["C", 0.0006, 0.3331, 0.5693], ["Si", 0.1658, 0.6664, 0.5276], ["Si", 0.3327, 1.0, 0.5284], ["Si", 0.1656, 0.1656, 0.5276], ["Si", 0.3336, 0.501, 0.5278], ["Si", 0.4992, 0.8342, 0.5282], ["Si", 0.4998, 0.3339, 0.528], ["Si", 0.6669, 0.6665, 0.5271], ["Si", 0.8327, 0.9996, 0.528], ["Si", 0.6672, 0.1672, 0.528], ["Si", 0.8332, 0.5002, 0.527], ["Si", 0.0012, 0.8347, 0.5286], ["Si", 1.0, 0.3332, 0.5282], ["C", 0.1667, 0.5, 0.5146], ["C", 0.3333, 0.8333, 0.5146], ["C", 0.1667, 1.0, 0.5146], ["C", 0.3333, 0.3333, 0.5146], ["C", 0.5, 0.6667, 0.5146], ["C", 0.5, 0.1667, 0.5146], ["C", 0.6667, 0.5, 0.5146], ["C", 0.8333, 0.8333, 0.5146], ["C", 0.6667, 1.0, 0.5146], ["C", 0.8333, 0.3333, 0.5146], ["C", 0.0, 0.6667, 0.5146], ["C", 0.0, 0.1667, 0.5146], ["Si", 0.1667, 0.5, 0.4745], ["Si", 0.3333, 0.8333, 0.4745], ["Si", 0.1667, 1.0, 0.4745], ["Si", 0.3333, 0.3333, 0.4745], ["Si", 0.5, 0.6667, 0.4745], ["Si", 0.5, 0.1667, 0.4745], ["Si", 0.6667, 0.5, 0.4745], ["Si", 0.8333, 0.8333, 0.4745], ["Si", 0.6667, 1.0, 0.4745], ["Si", 0.8333, 0.3333, 0.4745], ["Si", 0.0, 0.6667, 0.4745], ["Si", 0.0, 0.1667, 0.4745], ["C", 0.1667, 0.6667, 0.4611], ["C", 0.3333, 0.0, 0.4611], ["C", 0.1667, 0.1667, 0.4611], ["C", 0.3333, 0.5, 0.4611], ["C", 0.5, 0.8333, 0.4611], ["C", 0.5, 0.3333, 0.4611], ["C", 0.6667, 0.6667, 0.4611], ["C", 0.8333, 0.0, 0.4611], ["C", 0.6667, 0.1667, 0.4611], ["C", 0.8333, 0.5, 0.4611], ["C", 0.0, 0.8333, 0.4611], ["C", 0.0, 0.3333, 0.4611], ["Si", 0.1667, 0.6667, 0.421], ["Si", 0.3333, 0.0, 0.421], ["Si", 0.1667, 0.1667, 0.421], ["Si", 0.3333, 0.5, 0.421], ["Si", 0.5, 0.8333, 0.421], ["Si", 0.5, 0.3333, 0.421], ["Si", 0.6667, 0.6667, 0.421], ["Si", 0.8333, 0.0, 0.421], ["Si", 0.6667, 0.1667, 0.421], ["Si", 0.8333, 0.5, 0.421], ["Si", 0.0, 0.8333, 0.421], ["Si", 0.0, 0.3333, 0.421], ["C", 1.0, 0.5, 0.4078], ["C", 0.1667, 0.8333, 0.4078], ["C", 0.0, 0.0, 0.4078], ["C", 0.1667, 0.3333, 0.4078], ["C", 0.3333, 0.6667, 0.4078], ["C", 0.3333, 0.1667, 0.4078], ["C", 0.5, 0.5, 0.4078], ["C", 0.6667, 0.8333, 0.4078], ["C", 0.5, 1.0, 0.4078], ["C", 0.6667, 0.3333, 0.4078], ["C", 0.8333, 0.6667, 0.4078], ["C", 0.8333, 0.1667, 0.4078], ["Si", 1.0, 0.5, 0.3677], ["Si", 0.1667, 0.8333, 0.3677], ["Si", 0.0, 0.0, 0.3677], ["Si", 0.1667, 0.3333, 0.3677], ["Si", 0.3333, 0.6667, 0.3677], ["Si", 0.3333, 0.1667, 0.3677], ["Si", 0.5, 0.5, 0.3677], ["Si", 0.6667, 0.8333, 0.3677], ["Si", 0.5, 1.0, 0.3677], ["Si", 0.6667, 0.3333, 0.3677], ["Si", 0.8333, 0.6667, 0.3677], ["Si", 0.8333, 0.1667, 0.3677], ["C", 0.1667, 0.6667, 0.3543], ["C", 0.3333, 0.0, 0.3543], ["C", 0.1667, 0.1667, 0.3543], ["C", 0.3333, 0.5, 0.3543], ["C", 0.5, 0.8333, 0.3543], ["C", 0.5, 0.3333, 0.3543], ["C", 0.6667, 0.6667, 0.3543], ["C", 0.8333, 0.0, 0.3543], ["C", 0.6667, 0.1667, 0.3543], ["C", 0.8333, 0.5, 0.3543], ["C", 0.0, 0.8333, 0.3543], ["C", 0.0, 0.3333, 0.3543], ["H", 0.1667, 0.6667, 0.3316], ["H", 0.3333, 0.0, 0.3316], ["H", 0.1667, 0.1667, 0.3316], ["H", 0.3333, 0.5, 0.3316], ["H", 0.5, 0.8333, 0.3316], ["H", 0.5, 0.3333, 0.3316], ["H", 0.6667, 0.6667, 0.3316], ["H", 0.8333, 0.0, 0.3316], ["H", 0.6667, 0.1667, 0.3316], ["H", 0.8333, 0.5, 0.3316], ["H", 0.0, 0.8333, 0.3316], ["H", 0.0, 0.3333, 0.3316], ["Si", 0.0026, 0.4971, 0.9997], ["Si", 0.1618, 0.8318, 0.9991], ["Si", 0.0011, 0.005, 0.0011], ["Si", 0.1631, 0.3264, 0.0001], ["Si", 0.3349, 0.666, 0.0006], ["Si", 0.3343, 0.1689, 0.0009], ["Si", 0.4982, 0.4977, 0.0012], ["Si", 0.6591, 0.8282, 0.0003], ["Si", 0.4971, 0.9987, 0.0007], ["Si", 0.6613, 0.3337, 0.0001], ["Si", 0.8353, 0.6694, 0.9992], ["Si", 0.8276, 0.1676, 0.9987], ["C", 0.1668, 0.6667, 0.0126], ["C", 0.3297, 0.9983, 0.0125], ["C", 0.1679, 0.1664, 0.0147], ["C", 0.3296, 0.4968, 0.013], ["C", 0.4978, 0.8332, 0.0145], ["C", 0.4988, 0.3333, 0.0151], ["C", 0.6667, 0.6656, 0.0129], ["C", 0.8286, 0.9992, 0.0119], ["C", 0.6636, 0.1676, 0.013], ["C", 0.8338, 0.4998, 0.0119], ["C", 0.9986, 0.8353, 0.0133], ["C", 0.9975, 0.3293, 0.0131], ["Si", 0.1668, 0.6669, 0.0531], ["Si", 0.3323, 0.9994, 0.0532], ["Si", 0.1673, 0.1668, 0.054], ["Si", 0.3324, 0.4991, 0.0533], ["Si", 0.4996, 0.8335, 0.0539], ["Si", 0.4998, 0.3333, 0.0542], ["Si", 0.6671, 0.6666, 0.0533], ["Si", 0.8322, 0.0001, 0.0529], ["Si", 0.6664, 0.167, 0.0533], ["Si", 0.8334, 0.5, 0.0529], ["Si", 0.9998, 0.8337, 0.0534], ["Si", 0.9994, 0.3324, 0.0532], ["C", 0.1667, 0.5, 0.0666], ["C", 0.3333, 0.8333, 0.0666], ["C", 0.1667, 1.0, 0.0666], ["C", 0.3333, 0.3333, 0.0666], ["C", 0.5, 0.6667, 0.0666], ["C", 0.5, 0.1667, 0.0666], ["C", 0.6667, 0.5, 0.0666], ["C", 0.8333, 0.8333, 0.0666], ["C", 0.6667, 1.0, 0.0666], ["C", 0.8333, 0.3333, 0.0666], ["C", 0.0, 0.6667, 0.0666], ["C", 0.0, 0.1667, 0.0666], ["Si", 0.1667, 0.5, 0.1068], ["Si", 0.3333, 0.8333, 0.1068], ["Si", 0.1667, 1.0, 0.1068], ["Si", 0.3333, 0.3333, 0.1068], ["Si", 0.5, 0.6667, 0.1068], ["Si", 0.5, 0.1667, 0.1068], ["Si", 0.6667, 0.5, 0.1068], ["Si", 0.8333, 0.8333, 0.1068], ["Si", 0.6667, 1.0, 0.1068], ["Si", 0.8333, 0.3333, 0.1068], ["Si", 0.0, 0.6667, 0.1068], ["Si", 0.0, 0.1667, 0.1068], ["C", 0.1667, 0.6667, 0.1202], ["C", 0.3333, 0.0, 0.1202], ["C", 0.1667, 0.1667, 0.1202], ["C", 0.3333, 0.5, 0.1202], ["C", 0.5, 0.8333, 0.1202], ["C", 0.5, 0.3333, 0.1202], ["C", 0.6667, 0.6667, 0.1202], ["C", 0.8333, 0.0, 0.1202], ["C", 0.6667, 0.1667, 0.1202], ["C", 0.8333, 0.5, 0.1202], ["C", 0.0, 0.8333, 0.1202], ["C", 0.0, 0.3333, 0.1202], ["Si", 0.1667, 0.6667, 0.1602], ["Si", 0.3333, 0.0, 0.1602], ["Si", 0.1667, 0.1667, 0.1602], ["Si", 0.3333, 0.5, 0.1602], ["Si", 0.5, 0.8333, 0.1602], ["Si", 0.5, 0.3333, 0.1602], ["Si", 0.6667, 0.6667, 0.1602], ["Si", 0.8333, 0.0, 0.1602], ["Si", 0.6667, 0.1667, 0.1602], ["Si", 0.8333, 0.5, 0.1602], ["Si", 0.0, 0.8333, 0.1602], ["Si", 0.0, 0.3333, 0.1602], ["C", 1.0, 0.5, 0.1735], ["C", 0.1667, 0.8333, 0.1735], ["C", 0.0, 0.0, 0.1735], ["C", 0.1667, 0.3333, 0.1735], ["C", 0.3333, 0.6667, 0.1735], ["C", 0.3333, 0.1667, 0.1735], ["C", 0.5, 0.5, 0.1735], ["C", 0.6667, 0.8333, 0.1735], ["C", 0.5, 1.0, 0.1735], ["C", 0.6667, 0.3333, 0.1735], ["C", 0.8333, 0.6667, 0.1735], ["C", 0.8333, 0.1667, 0.1735], ["Si", 1.0, 0.5, 0.2136], ["Si", 0.1667, 0.8333, 0.2136], ["Si", 0.0, 0.0, 0.2136], ["Si", 0.1667, 0.3333, 0.2136], ["Si", 0.3333, 0.6667, 0.2136], ["Si", 0.3333, 0.1667, 0.2136], ["Si", 0.5, 0.5, 0.2136], ["Si", 0.6667, 0.8333, 0.2136], ["Si", 0.5, 1.0, 0.2136], ["Si", 0.6667, 0.3333, 0.2136], ["Si", 0.8333, 0.6667, 0.2136], ["Si", 0.8333, 0.1667, 0.2136], ["C", 0.1667, 0.6667, 0.227], ["C", 0.3333, 0.0, 0.227], ["C", 0.1667, 0.1667, 0.227], ["C", 0.3333, 0.5, 0.227], ["C", 0.5, 0.8333, 0.227], ["C", 0.5, 0.3333, 0.227], ["C", 0.6667, 0.6667, 0.227], ["C", 0.8333, 0.0, 0.227], ["C", 0.6667, 0.1667, 0.227], ["C", 0.8333, 0.5, 0.227], ["C", 0.0, 0.8333, 0.227], ["C", 0.0, 0.3333, 0.227], ["H", 0.1667, 0.6667, 0.2497], ["H", 0.3333, 0.0, 0.2497], ["H", 0.1667, 0.1667, 0.2497], ["H", 0.3333, 0.5, 0.2497], ["H", 0.5, 0.8333, 0.2497], ["H", 0.5, 0.3333, 0.2497], ["H", 0.6667, 0.6667, 0.2497], ["H", 0.8333, 0.0, 0.2497], ["H", 0.6667, 0.1667, 0.2497], ["H", 0.8333, 0.5, 0.2497], ["H", 0.0, 0.8333, 0.2497], ["H", 0.0, 0.3333, 0.2497], ["B", 0.8132, 0.8864, 0.7252], ["O", 0.0673, 0.8723, 0.7063], ["Si", 0.9976, 0.7528, 0.9435], ["O", 0.791, 0.6338, 0.8178], ["O", 0.4699, 0.7951, 0.7555], ["O", 0.7816, 0.9611, 0.6588], ["Si", 0.3833, 0.3426, 0.8059], ["B", 0.5771, 0.7642, 0.7484], ["O", 0.773, 0.7978, 0.7016], ["O", 0.4936, 0.9969, 0.9663], ["O", 0.816, 0.176, 0.9641], ["O", 0.7144, 0.8764, 0.7444], ["O", 0.5415, 0.7606, 0.8761], ["O", 0.2718, 0.3363, 0.8305], ["O", 0.5483, 0.6239, 0.7462], ["B", 0.7222, 0.2611, 0.823], ["O", 0.9543, 0.9917, 0.7285], ["O", 0.6073, 0.1358, 0.8328], ["Si", 0.9024, 0.0822, 0.6385], ["O", 0.1972, 0.0303, 0.8849], ["O", 0.0921, 0.4448, 0.9128], ["B", 0.2211, 0.7116, 0.6304], ["O", 0.4948, 0.8448, 0.9301], ["O", 0.6442, 0.796, 0.6141], ["O", 0.3608, 0.6739, 0.966], ["O", 0.2151, 0.8976, 0.788], ["O", 0.5469, 0.45, 0.8157], ["B", 0.1527, 0.3135, 0.6619], ["Si", 0.8698, 0.4883, 0.6916], ["B", 0.4455, 0.4224, 0.9], ["O", 0.3595, 0.3751, 0.7222], ["B", 0.0053, 0.7527, 0.7238], ["O", 0.7065, 0.9967, 0.8644], ["O", 0.9914, 0.6255, 0.9237], ["Si", 0.9877, 0.477, 0.932], ["B", 0.5092, 0.0558, 0.6444], ["O", 0.9707, 0.5017, 0.6151], ["O", 0.2027, 0.4561, 0.6666], ["B", 0.2625, 0.2582, 0.6289], ["O", 0.6892, 0.3657, 0.6148], ["O", 0.8308, 0.6516, 0.6142], ["O", 0.1682, 0.6583, 0.6568], ["B", 0.6896, 0.4908, 0.8193], ["Si", 0.0649, 0.0156, 0.9038], ["O", 0.1259, 0.1577, 0.9245], ["O", 0.3066, 0.6684, 0.6159], ["O", 0.8785, 0.0877, 0.786], ["O", 0.0817, 0.0555, 0.7854], ["O", 0.5151, 0.5337, 0.6152], ["O", 0.3904, 0.0994, 0.8533], ["O", 0.0223, 0.4924, 0.9657], ["B", 0.8143, 0.7716, 0.8186], ["O", 0.9162, 0.6159, 0.7144], ["O", 0.4835, 0.3479, 0.9189], ["O", 0.1958, 0.323, 0.614], ["O", 0.1939, 0.13, 0.714], ["Si", 0.4931, 0.3388, 0.9526], ["O", 0.8304, 0.337, 0.9267], ["B", 0.182, 0.4689, 0.8907], ["O", 0.2224, 0.7336, 0.7548], ["Si", 0.3834, 0.4854, 0.7475], ["Si", 0.849, 0.9882, 0.8565], ["O", 0.7351, 0.3945, 0.8241], ["O", 0.8523, 0.8521, 0.7944], ["O", 0.3528, 0.1926, 0.9661], ["O", 0.4978, 0.4812, 0.9667], ["O", 0.8301, 0.149, 0.6167], ["B", 0.5663, 0.8934, 0.8674], ["O", 0.8066, 0.83, 0.8439], ["Si", 0.1995, 0.0288, 0.8016], ["O", 0.0089, 0.2109, 0.6597], ["O", 0.5541, 0.8333, 0.693], ["O", 0.5576, 0.0527, 0.7042], ["O", 0.4613, 0.927, 0.8614], ["O", 0.4667, 0.9312, 0.6597], ["O", 0.624, 0.8069, 0.9661], ["O", 0.5054, 0.0408, 0.6157], ["O", 0.1838, 0.8066, 0.6172], ["O", 0.322, 0.1856, 0.6158], ["O", 0.8274, 0.5267, 0.6611], ["B", 0.5881, 0.666, 0.6287], ["O", 0.1517, 0.2966, 0.9656], ["B", 0.1584, 0.8056, 0.7655], ["Si", 0.5729, 0.2049, 0.6927], ["O", 0.3518, 0.1801, 0.7988], ["B", 0.2764, 0.3546, 0.8589], ["B", 0.4343, 0.6441, 0.8889], ["O", 0.8361, 0.2544, 0.8115], ["B", 0.7627, 0.2069, 0.9395], ["O", 0.2541, 0.2679, 0.6574], ["B", 0.88, 0.1547, 0.8107], ["B", 0.4911, 0.7664, 0.9537], ["B", 0.5228, 0.9391, 0.6864], ["B", 0.9358, 0.9971, 0.7883], ["O", 0.1663, 0.3601, 0.8732], ["O", 0.3893, 0.3606, 0.8742], ["O", 0.1406, 0.8224, 0.9645], ["O", 0.3509, 0.4058, 0.7777], ["B", 0.0745, 0.9985, 0.716], ["O", 0.5579, 0.1849, 0.6581], ["O", 0.9337, 0.12, 0.8344], ["O", 0.4451, 0.2243, 0.7054], ["O", 0.2789, 0.5555, 0.7444], ["O", 0.2937, 0.6072, 0.8856], ["O", 0.7286, 0.3398, 0.7018], ["Si", 0.6789, 0.8146, 0.6768], ["B", 0.3324, 0.2416, 0.7136], ["B", 0.5432, 0.982, 0.9403], ["O", 0.9837, 0.0189, 0.6175], ["O", 0.6347, 0.333, 0.9654], ["B", 0.4892, 0.0569, 0.8492], ["O", 0.0195, 0.0346, 0.9669], ["O", 0.9411, 0.0153, 0.8849], ["B", 0.1261, 0.5269, 0.6698], ["O", 0.9989, 0.8685, 0.922], ["O", 0.6064, 0.6709, 0.6571], ["O", 0.0334, 0.781, 0.7524], ["O", 0.6426, 0.1004, 0.9262], ["O", 0.0067, 0.4643, 0.6867], ["B", 0.2456, 0.0373, 0.858], ["Si", 0.8294, 0.5095, 0.6278], ["B", 0.1006, 0.1639, 0.9523], ["O", 0.1533, 0.9932, 0.8351], ["O", 0.855, 0.684, 0.9645], ["O", 0.4698, 0.5583, 0.9059], ["B", 0.3252, 0.6959, 0.7521]]}, "structure_after_r2scan": {"lattice_angstrom": [[9.228, 5.328, 0.0], [-9.228, 5.328, 0.0], [0.0, 0.0, 47.145]], "sites_fractional": [["Si", 0.9953, 0.4985, 0.5804], ["Si", 0.1695, 0.829, 0.5828], ["Si", 0.9968, 0.0023, 0.5823], ["Si", 0.1721, 0.3328, 0.5802], ["Si", 0.328, 0.6666, 0.5812], ["Si", 0.3308, 0.1684, 0.5812], ["Si", 0.503, 0.5055, 0.5807], ["Si", 0.6616, 0.827, 0.5802], ["Si", 0.5008, 0.0062, 0.5821], ["Si", 0.6684, 0.3373, 0.5807], ["Si", 0.8338, 0.6665, 0.5798], ["Si", 0.8314, 0.1626, 0.5821], ["C", 0.1628, 0.6639, 0.5672], ["C", 0.3319, 0.0006, 0.5691], ["C", 0.1639, 0.1639, 0.5671], ["C", 0.3349, 0.5034, 0.5679], ["C", 0.4973, 0.8354, 0.569], ["C", 0.4992, 0.3347, 0.5686], ["C", 0.6685, 0.6668, 0.5664], ["C", 0.8293, 0.9965, 0.5681], ["C", 0.6686, 0.1692, 0.5686], ["C", 0.8328, 0.5006, 0.566], ["C", 0.0033, 0.8364, 0.5701], ["C", 0.0007, 0.3317, 0.5695], ["Si", 0.1657, 0.6661, 0.5277], ["Si", 0.3326, 0.9998, 0.5285], ["Si", 0.1658, 0.1655, 0.5277], ["Si", 0.3337, 0.5009, 0.5279], ["Si", 0.4993, 0.8339, 0.5283], ["Si", 0.5, 0.3338, 0.5281], ["Si", 0.6671, 0.6664, 0.5272], ["Si", 0.8326, 0.9992, 0.528], ["Si", 0.6672, 0.167, 0.5282], ["Si", 0.8332, 0.5, 0.5271], ["Si", 0.0013, 0.8344, 0.5286], ["Si", 0.0001, 0.3329, 0.5284], ["C", 0.1667, 0.5, 0.5146], ["C", 0.3333, 0.8333, 0.5146], ["C", 0.1667, 1.0, 0.5146], ["C", 0.3333, 0.3333, 0.5146], ["C", 0.5, 0.6667, 0.5146], ["C", 0.5, 0.1667, 0.5146], ["C", 0.6667, 0.5, 0.5146], ["C", 0.8333, 0.8333, 0.5146], ["C", 0.6667, 1.0, 0.5146], ["C", 0.8333, 0.3333, 0.5146], ["C", 0.0, 0.6667, 0.5146], ["C", 0.0, 0.1667, 0.5146], ["Si", 0.1667, 0.5, 0.4745], ["Si", 0.3333, 0.8333, 0.4745], ["Si", 0.1667, 1.0, 0.4745], ["Si", 0.3333, 0.3333, 0.4745], ["Si", 0.5, 0.6667, 0.4745], ["Si", 0.5, 0.1667, 0.4745], ["Si", 0.6667, 0.5, 0.4745], ["Si", 0.8333, 0.8333, 0.4745], ["Si", 0.6667, 1.0, 0.4745], ["Si", 0.8333, 0.3333, 0.4745], ["Si", 0.0, 0.6667, 0.4745], ["Si", 0.0, 0.1667, 0.4745], ["C", 0.1667, 0.6667, 0.4611], ["C", 0.3333, 0.0, 0.4611], ["C", 0.1667, 0.1667, 0.4611], ["C", 0.3333, 0.5, 0.4611], ["C", 0.5, 0.8333, 0.4611], ["C", 0.5, 0.3333, 0.4611], ["C", 0.6667, 0.6667, 0.4611], ["C", 0.8333, 0.0, 0.4611], ["C", 0.6667, 0.1667, 0.4611], ["C", 0.8333, 0.5, 0.4611], ["C", 0.0, 0.8333, 0.4611], ["C", 0.0, 0.3333, 0.4611], ["Si", 0.1667, 0.6667, 0.421], ["Si", 0.3333, 0.0, 0.421], ["Si", 0.1667, 0.1667, 0.421], ["Si", 0.3333, 0.5, 0.421], ["Si", 0.5, 0.8333, 0.421], ["Si", 0.5, 0.3333, 0.421], ["Si", 0.6667, 0.6667, 0.421], ["Si", 0.8333, 0.0, 0.421], ["Si", 0.6667, 0.1667, 0.421], ["Si", 0.8333, 0.5, 0.421], ["Si", 0.0, 0.8333, 0.421], ["Si", 0.0, 0.3333, 0.421], ["C", 1.0, 0.5, 0.4078], ["C", 0.1667, 0.8333, 0.4078], ["C", 0.0, 0.0, 0.4078], ["C", 0.1667, 0.3333, 0.4078], ["C", 0.3333, 0.6667, 0.4078], ["C", 0.3333, 0.1667, 0.4078], ["C", 0.5, 0.5, 0.4078], ["C", 0.6667, 0.8333, 0.4078], ["C", 0.5, 1.0, 0.4078], ["C", 0.6667, 0.3333, 0.4078], ["C", 0.8333, 0.6667, 0.4078], ["C", 0.8333, 0.1667, 0.4078], ["Si", 1.0, 0.5, 0.3677], ["Si", 0.1667, 0.8333, 0.3677], ["Si", 0.0, 0.0, 0.3677], ["Si", 0.1667, 0.3333, 0.3677], ["Si", 0.3333, 0.6667, 0.3677], ["Si", 0.3333, 0.1667, 0.3677], ["Si", 0.5, 0.5, 0.3677], ["Si", 0.6667, 0.8333, 0.3677], ["Si", 0.5, 1.0, 0.3677], ["Si", 0.6667, 0.3333, 0.3677], ["Si", 0.8333, 0.6667, 0.3677], ["Si", 0.8333, 0.1667, 0.3677], ["C", 0.1667, 0.6667, 0.3543], ["C", 0.3333, 0.0, 0.3543], ["C", 0.1667, 0.1667, 0.3543], ["C", 0.3333, 0.5, 0.3543], ["C", 0.5, 0.8333, 0.3543], ["C", 0.5, 0.3333, 0.3543], ["C", 0.6667, 0.6667, 0.3543], ["C", 0.8333, 0.0, 0.3543], ["C", 0.6667, 0.1667, 0.3543], ["C", 0.8333, 0.5, 0.3543], ["C", 0.0, 0.8333, 0.3543], ["C", 0.0, 0.3333, 0.3543], ["H", 0.1667, 0.6667, 0.3316], ["H", 0.3333, 0.0, 0.3316], ["H", 0.1667, 0.1667, 0.3316], ["H", 0.3333, 0.5, 0.3316], ["H", 0.5, 0.8333, 0.3316], ["H", 0.5, 0.3333, 0.3316], ["H", 0.6667, 0.6667, 0.3316], ["H", 0.8333, 0.0, 0.3316], ["H", 0.6667, 0.1667, 0.3316], ["H", 0.8333, 0.5, 0.3316], ["H", 0.0, 0.8333, 0.3316], ["H", 0.0, 0.3333, 0.3316], ["Si", 0.0051, 0.4974, 0.9993], ["Si", 0.1634, 0.8319, 0.9992], ["Si", 0.0028, 0.0049, 0.0009], ["Si", 0.1646, 0.3267, 0.0001], ["Si", 0.3365, 0.6664, 0.0004], ["Si", 0.3362, 0.1682, 0.0014], ["Si", 0.4997, 0.497, 0.0008], ["Si", 0.6611, 0.8286, 0.0003], ["Si", 0.4984, 0.9992, 0.0008], ["Si", 0.6641, 0.3336, 0.0006], ["Si", 0.8375, 0.6699, 0.9989], ["Si", 0.8292, 0.1675, 0.9988], ["C", 0.1684, 0.6669, 0.0125], ["C", 0.3309, 0.9978, 0.0128], ["C", 0.1693, 0.1664, 0.0148], ["C", 0.3315, 0.4971, 0.0127], ["C", 0.4994, 0.8336, 0.0145], ["C", 0.5009, 0.3336, 0.0152], ["C", 0.6681, 0.6653, 0.0126], ["C", 0.8305, 0.9993, 0.0118], ["C", 0.6652, 0.1672, 0.0133], ["C", 0.8364, 0.5005, 0.0116], ["C", 0.0001, 0.8355, 0.0133], ["C", 0.999, 0.3297, 0.013], ["Si", 0.1671, 0.6669, 0.053], ["Si", 0.3323, 0.9992, 0.0532], ["Si", 0.1674, 0.1667, 0.054], ["Si", 0.3326, 0.499, 0.0532], ["Si", 0.4998, 0.8335, 0.0538], ["Si", 0.5001, 0.3333, 0.0542], ["Si", 0.6673, 0.6663, 0.0531], ["Si", 0.8324, 0.9999, 0.0528], ["Si", 0.6666, 0.1669, 0.0533], ["Si", 0.8339, 0.5001, 0.0527], ["Si", 0.0, 0.8338, 0.0533], ["Si", 0.9996, 0.3324, 0.0531], ["C", 0.1667, 0.5, 0.0666], ["C", 0.3333, 0.8333, 0.0666], ["C", 0.1667, 1.0, 0.0666], ["C", 0.3333, 0.3333, 0.0666], ["C", 0.5, 0.6667, 0.0666], ["C", 0.5, 0.1667, 0.0666], ["C", 0.6667, 0.5, 0.0666], ["C", 0.8333, 0.8333, 0.0666], ["C", 0.6667, 1.0, 0.0666], ["C", 0.8333, 0.3333, 0.0666], ["C", 0.0, 0.6667, 0.0666], ["C", 0.0, 0.1667, 0.0666], ["Si", 0.1667, 0.5, 0.1068], ["Si", 0.3333, 0.8333, 0.1068], ["Si", 0.1667, 1.0, 0.1068], ["Si", 0.3333, 0.3333, 0.1068], ["Si", 0.5, 0.6667, 0.1068], ["Si", 0.5, 0.1667, 0.1068], ["Si", 0.6667, 0.5, 0.1068], ["Si", 0.8333, 0.8333, 0.1068], ["Si", 0.6667, 1.0, 0.1068], ["Si", 0.8333, 0.3333, 0.1068], ["Si", 0.0, 0.6667, 0.1068], ["Si", 0.0, 0.1667, 0.1068], ["C", 0.1667, 0.6667, 0.1202], ["C", 0.3333, 0.0, 0.1202], ["C", 0.1667, 0.1667, 0.1202], ["C", 0.3333, 0.5, 0.1202], ["C", 0.5, 0.8333, 0.1202], ["C", 0.5, 0.3333, 0.1202], ["C", 0.6667, 0.6667, 0.1202], ["C", 0.8333, 0.0, 0.1202], ["C", 0.6667, 0.1667, 0.1202], ["C", 0.8333, 0.5, 0.1202], ["C", 0.0, 0.8333, 0.1202], ["C", 0.0, 0.3333, 0.1202], ["Si", 0.1667, 0.6667, 0.1602], ["Si", 0.3333, 0.0, 0.1602], ["Si", 0.1667, 0.1667, 0.1602], ["Si", 0.3333, 0.5, 0.1602], ["Si", 0.5, 0.8333, 0.1602], ["Si", 0.5, 0.3333, 0.1602], ["Si", 0.6667, 0.6667, 0.1602], ["Si", 0.8333, 0.0, 0.1602], ["Si", 0.6667, 0.1667, 0.1602], ["Si", 0.8333, 0.5, 0.1602], ["Si", 0.0, 0.8333, 0.1602], ["Si", 0.0, 0.3333, 0.1602], ["C", 1.0, 0.5, 0.1735], ["C", 0.1667, 0.8333, 0.1735], ["C", 0.0, 0.0, 0.1735], ["C", 0.1667, 0.3333, 0.1735], ["C", 0.3333, 0.6667, 0.1735], ["C", 0.3333, 0.1667, 0.1735], ["C", 0.5, 0.5, 0.1735], ["C", 0.6667, 0.8333, 0.1735], ["C", 0.5, 1.0, 0.1735], ["C", 0.6667, 0.3333, 0.1735], ["C", 0.8333, 0.6667, 0.1735], ["C", 0.8333, 0.1667, 0.1735], ["Si", 1.0, 0.5, 0.2136], ["Si", 0.1667, 0.8333, 0.2136], ["Si", 0.0, 0.0, 0.2136], ["Si", 0.1667, 0.3333, 0.2136], ["Si", 0.3333, 0.6667, 0.2136], ["Si", 0.3333, 0.1667, 0.2136], ["Si", 0.5, 0.5, 0.2136], ["Si", 0.6667, 0.8333, 0.2136], ["Si", 0.5, 1.0, 0.2136], ["Si", 0.6667, 0.3333, 0.2136], ["Si", 0.8333, 0.6667, 0.2136], ["Si", 0.8333, 0.1667, 0.2136], ["C", 0.1667, 0.6667, 0.227], ["C", 0.3333, 0.0, 0.227], ["C", 0.1667, 0.1667, 0.227], ["C", 0.3333, 0.5, 0.227], ["C", 0.5, 0.8333, 0.227], ["C", 0.5, 0.3333, 0.227], ["C", 0.6667, 0.6667, 0.227], ["C", 0.8333, 0.0, 0.227], ["C", 0.6667, 0.1667, 0.227], ["C", 0.8333, 0.5, 0.227], ["C", 0.0, 0.8333, 0.227], ["C", 0.0, 0.3333, 0.227], ["H", 0.1667, 0.6667, 0.2497], ["H", 0.3333, 0.0, 0.2497], ["H", 0.1667, 0.1667, 0.2497], ["H", 0.3333, 0.5, 0.2497], ["H", 0.5, 0.8333, 0.2497], ["H", 0.5, 0.3333, 0.2497], ["H", 0.6667, 0.6667, 0.2497], ["H", 0.8333, 0.0, 0.2497], ["H", 0.6667, 0.1667, 0.2497], ["H", 0.8333, 0.5, 0.2497], ["H", 0.0, 0.8333, 0.2497], ["H", 0.0, 0.3333, 0.2497], ["B", 0.8223, 0.871, 0.7272], ["O", 0.091, 0.8644, 0.7116], ["Si", 0.0016, 0.7536, 0.9433], ["O", 0.7813, 0.6139, 0.8295], ["O", 0.4729, 0.7697, 0.7566], ["O", 0.7908, 0.9586, 0.6592], ["Si", 0.3899, 0.315, 0.807], ["B", 0.5829, 0.7422, 0.7499], ["O", 0.7907, 0.7981, 0.7016], ["O", 0.4933, 0.9974, 0.9664], ["O", 0.8174, 0.1752, 0.9643], ["O", 0.7182, 0.8555, 0.7455], ["O", 0.5755, 0.757, 0.8807], ["O", 0.2806, 0.32, 0.8308], ["O", 0.5585, 0.6034, 0.7485], ["B", 0.7471, 0.2539, 0.8232], ["O", 0.963, 0.9668, 0.7337], ["O", 0.6616, 0.1424, 0.841], ["Si", 0.9054, 0.081, 0.6382], ["O", 0.2455, 0.023, 0.8907], ["O", 0.1073, 0.4573, 0.9117], ["B", 0.2201, 0.7085, 0.6303], ["O", 0.4999, 0.8498, 0.9303], ["O", 0.6459, 0.7939, 0.6144], ["O", 0.3639, 0.6763, 0.9658], ["O", 0.2213, 0.8654, 0.792], ["O", 0.5546, 0.4216, 0.8161], ["B", 0.1548, 0.313, 0.6619], ["Si", 0.8709, 0.4848, 0.6921], ["B", 0.4514, 0.407, 0.9004], ["O", 0.386, 0.3619, 0.7221], ["B", 0.0152, 0.7381, 0.7272], ["O", 0.7541, 0.9974, 0.8775], ["O", 0.9951, 0.6257, 0.9237], ["Si", 0.9981, 0.4798, 0.9315], ["B", 0.5156, 0.0478, 0.6444], ["O", 0.9714, 0.5006, 0.6152], ["O", 0.2055, 0.4556, 0.6671], ["B", 0.2642, 0.2569, 0.629], ["O", 0.69, 0.3645, 0.615], ["O", 0.8313, 0.6497, 0.6145], ["O", 0.1684, 0.6562, 0.6569], ["B", 0.6962, 0.4717, 0.8227], ["Si", 0.1059, 0.0216, 0.9047], ["O", 0.1548, 0.1597, 0.9258], ["O", 0.3048, 0.6644, 0.6158], ["O", 0.881, 0.0488, 0.7881], ["O", 0.0811, 0.0151, 0.7947], ["O", 0.5175, 0.532, 0.6153], ["O", 0.4335, 0.0996, 0.8569], ["O", 0.0294, 0.4933, 0.9654], ["B", 0.8183, 0.7538, 0.8249], ["O", 0.9172, 0.6095, 0.7156], ["O", 0.4907, 0.3343, 0.9192], ["O", 0.1996, 0.3237, 0.6141], ["O", 0.1953, 0.1237, 0.7178], ["Si", 0.4974, 0.3336, 0.9531], ["O", 0.8431, 0.3368, 0.9261], ["B", 0.2024, 0.4815, 0.8905], ["O", 0.2234, 0.6982, 0.7587], ["Si", 0.3961, 0.4614, 0.7485], ["Si", 0.8845, 0.0002, 0.8597], ["O", 0.7561, 0.3855, 0.823], ["O", 0.8451, 0.8117, 0.7982], ["O", 0.3565, 0.1897, 0.9667], ["O", 0.5001, 0.4766, 0.9663], ["O", 0.8285, 0.1442, 0.6168], ["B", 0.6108, 0.8972, 0.876], ["O", 0.8351, 0.8398, 0.8477], ["Si", 0.2111, 0.9961, 0.8074], ["O", 0.0109, 0.2126, 0.659], ["O", 0.5647, 0.8229, 0.693], ["O", 0.5821, 0.0486, 0.7034], ["O", 0.5109, 0.9365, 0.8691], ["O", 0.4805, 0.9242, 0.6595], ["O", 0.6264, 0.8082, 0.9661], ["O", 0.5029, 0.0339, 0.6158], ["O", 0.1843, 0.8044, 0.6172], ["O", 0.3231, 0.1841, 0.6159], ["O", 0.8306, 0.5241, 0.6614], ["B", 0.596, 0.664, 0.6287], ["O", 0.1556, 0.2961, 0.9656], ["B", 0.1638, 0.7747, 0.7693], ["Si", 0.5793, 0.1933, 0.6928], ["O", 0.3566, 0.1505, 0.8019], ["B", 0.2855, 0.3482, 0.8591], ["B", 0.4565, 0.6409, 0.8909], ["O", 0.8345, 0.2316, 0.8051], ["B", 0.7679, 0.2089, 0.9396], ["O", 0.2544, 0.2654, 0.6575], ["B", 0.8808, 0.1343, 0.8094], ["B", 0.4944, 0.7699, 0.9538], ["B", 0.5393, 0.9324, 0.686], ["B", 0.9351, 0.9576, 0.7929], ["O", 0.1856, 0.375, 0.872], ["O", 0.3908, 0.3427, 0.8751], ["O", 0.1433, 0.8228, 0.9645], ["O", 0.3611, 0.3719, 0.7776], ["B", 0.0866, 0.985, 0.7204], ["O", 0.5648, 0.1768, 0.6582], ["O", 0.9302, 0.1221, 0.8356], ["O", 0.435, 0.1829, 0.7053], ["O", 0.2872, 0.5267, 0.7462], ["O", 0.3207, 0.6177, 0.887], ["O", 0.7272, 0.3372, 0.7021], ["Si", 0.693, 0.8104, 0.677], ["B", 0.3389, 0.2215, 0.7147], ["B", 0.545, 0.986, 0.9405], ["O", 0.9869, 0.0193, 0.6172], ["O", 0.6403, 0.3314, 0.9658], ["B", 0.538, 0.0632, 0.856], ["O", 0.0238, 0.0347, 0.9666], ["O", 0.0204, 0.0493, 0.8801], ["B", 0.128, 0.5257, 0.6701], ["O", 0.0083, 0.8712, 0.9212], ["O", 0.6243, 0.6684, 0.6568], ["O", 0.0401, 0.7532, 0.756], ["O", 0.6437, 0.1065, 0.9267], ["O", 0.009, 0.4627, 0.6872], ["B", 0.2891, 0.0274, 0.8633], ["Si", 0.8304, 0.5079, 0.628], ["B", 0.113, 0.1641, 0.9528], ["O", 0.1908, 0.967, 0.8415], ["O", 0.8588, 0.687, 0.9642], ["O", 0.4776, 0.5425, 0.9066], ["B", 0.3291, 0.6659, 0.7543]]}, "definitions": "The barrier for holes is the channel's valence edge less the insulator's, and that for electrons is the insulator's conduction edge less the channel's. By our own rule, the glass's valence edge passes over one filled level for every 20 anions, which in oxides usually puts it 0.2 to 0.7 eV under the highest, and with nitrogen can put it further. Its conduction edge passes over up to as many empty levels that are spread over fewer than ten atoms.", "run_times": ["r²SCAN and HSE06 on the channel's crystal (8 atoms): 8 s on 16 vCPUs (Intel Xeon).", "melt, quench and vibrations of the glass with PET-MAD, 6 runs (122 atoms): 3,796 to 4,009 s each on 4 vCPUs (AMD EPYC).", "r²SCAN relaxation of the glass in the DFT code, 6 runs (122 atoms): 417 to 1,192 s each on 16 vCPUs (AMD EPYC, Intel Xeon).", "levels of the glass in the DFT code, once with HSE06 and twice with dielectric-dependent PBE0, 6 runs (122 atoms): 204 to 392 s each on 16 vCPUs (AMD EPYC).", "melt and quench of the insulator on the channel with PET-MAD, 10 runs (294 atoms): 834 to 2,207 s each on 16 vCPUs (AMD EPYC, Intel Xeon).", "r²SCAN relaxation of the stack in the DFT code, 10 runs (390 atoms): 211 to 672 s each on 16 vCPUs (AMD EPYC, Intel Xeon)."]}